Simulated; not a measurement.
{"formula": "NiPtSb4", "space_group": "P2/m", "property": "relaxed structure and formation energy", "method": {"name": "r²SCAN", "program": "dft", "known_error": "On compounds other than oxides and halides in our tests, it missed measured formation enthalpies by 0.06 eV per atom and volumes by 1.6% on average. Its competing phases and elements may have used any of our builds. Put on one zero, their energies agreed within 0.13 meV per atom in nine of ten, but about one magnetic run in fifty ended in another state."}, "notes": ["A learned potential took the relaxation's first steps, and DFT finished it. No distortion of lower symmetry was looked for, except any that an order of spins or orbitals brings, so the crystal may be unstable against one.", "The values with spin–orbit coupling rest on a further run, with no atom moved. All the others leave it out.", "The hull is built from a list of measured and predicted phases of these elements, in the same method. Most of those were relaxed by a learned potential and then loosely by DFT, which in a few left the potential's cell as it was.", "In our tests the cohesive energies of 22 transition metals missed by 0.4 eV per atom on average, and a compound carries its elements' errors in proportion.", "The states at the Fermi level are averaged over about 0.1 eV.", "A label such as Sb1 counts that element's sites, in the structure's order.", "The formation energy is relative to ferromagnetic fcc Ni, fcc Pt and rhombohedral Sb."], "caution": "Some of these results are doubtful; see the notes after them.", "structure": {"cell": {"a": 5.286, "b": 3.986, "c": 6.414, "beta": 90.61}, "sites": [["Ni", "1a", 0, 0, 0], ["Pt", "1h", 0.5, 0.5, 0.5], ["Sb", "2m", 0.2061, 0, 0.3572], ["Sb", "2n", 0.2744, 0.5, 0.8722]], "relaxed_in": "r²SCAN", "before_relaxation": {"source": "a guess, made by putting other elements into another crystal's structure, and relaxing or resizing it with learned potentials", "space_group": "P2/m", "cell": {"a": 5.269, "b": 3.973, "c": 6.431, "beta": 90.29}, "sites": [["Ni", "1a", 0, 0, 0], ["Pt", "1h", 0.5, 0.5, 0.5], ["Sb", "2m", 0.2063, 0, 0.3572], ["Sb", "2n", 0.2756, 0.5, 0.8717]]}}, "values": {"formation_energy_eV_per_atom": -0.35, "energy_above_hull_meV_per_atom": 11, "cohesive_energy_eV_per_atom": 3.77, "band_gap_eV": 0.0, "states_at_fermi_level_per_eV_per_atom": 0.33, "unenhanced_sommerfeld_coefficient_mJ_per_K2_per_mol_of_atoms": 0.77, "density_g_per_cm3": 9.1, "volume_Å3_per_atom": 22.52, "magnetic_order": "none", "formation_energy_with_spin_orbit_eV_per_atom": -0.345, "band_gap_with_spin_orbit_eV": 0.0, "states_at_fermi_level_with_spin_orbit_per_eV_per_atom": 0.31, "dimensions_of_bonding": 3, "is_polar": false, "nearest_neighbours_Å": {"Ni–Sb": 2.53, "Pt–Sb": 2.68}, "neighbours": {"Ni": "6 Sb (2 at 2.53 and 4 at 2.60 Å) [octahedron, angles 80 to 100°]", "Pt": "6 Sb at 2.68 Å [octahedron, angles 84 to 96°]", "Sb1": "1 Ni at 2.53 Å, 2 Pt at 2.68 Å and 1 Sb at 2.86 Å", "Sb2": "2 Ni at 2.60 Å, 1 Pt at 2.68 Å and 1 Sb at 2.88 Å"}, "shortest_distances_of_other_pairs_Å": {"Ni–Ni": 3.99, "Pt–Pt": 3.99}, "lowest_mixture_of_other_formulas": [{"formula": "NiSb2", "space_group": "Pnnm", "share_of_atoms": 0.5, "formation_energy_eV_per_atom": -0.193, "structure_is_from": "the Materials Project"}, {"formula": "PtSb2", "space_group": "Pa-3", "share_of_atoms": 0.5, "formation_energy_eV_per_atom": -0.53, "structure_is_from": "the Materials Project"}], "energy_above_that_mixture_meV_per_atom": 11}, "notes_on_the_results": {"notes": ["Learned potentials relaxed some other structures of this formula and put them higher, and DFT didn't calculate them, so one may still be lower. The nearest is in space group P2_1/c, and is estimated to lie about 15 meV per atom higher.", "The relaxed crystal is itself among the listed phases, one built by analogy with a form of MnNiSb₄.", "No lower state came from starting with parallel or opposed spins."]}, "run_times": {"relaxation_and_ground_state": ["The learned potential PET-OMat, first guess at the structure, which DFT may not use (6 atoms): 8 s on 4 vCPUs (AMD EPYC).", "r²SCAN single point, 8 runs (6 atoms): from 8 s (72 k-points, spin-polarised) to 25 s (630 k-points) on 4 vCPUs (AMD EPYC), summing to 1.8 min.", "r²SCAN single point, 4 runs (12 atoms, spin-polarised, light settings): from 13 s (144 k-points) to 14 s (120 k-points) on 16 vCPUs (AMD EPYC), summing to 54 s.", "r²SCAN relaxation, 2 runs (6 atoms): 13 s (280 k-points, 7 steps) and 19 s (630 k-points, 6 steps) on 16 vCPUs (AMD EPYC).", "r²SCAN single point with band energies (6 atoms, 320 k-points, bands at 452 k-points): 11 s on 16 vCPUs (AMD EPYC).", "r²SCAN single point with density of states (6 atoms, 168 k-points, 1,344-point k-mesh for the density of states): 12 s on 16 vCPUs (AMD EPYC).", "r²SCAN+SOC single point with density of states (6 atoms, 168 k-points, 1,344-point k-mesh for the density of states): 34 s on 16 vCPUs (AMD EPYC).", "Together these used 46 vCPU-minutes."]}}